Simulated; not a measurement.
{"material": "amorphous Ge₅Te₆₆Se₂₉", "nominal_atomic_percent": {"Ge": 5.0, "Se": 29.0, "Te": 66.0}, "how_its_cells_were_made": "A learned potential (a NEP) cooled 6 melts of about 100 atoms (starting temperature 1200 K) at 0.7 K/ps, under 0.3 GPa, and another, PET-MAD, annealed them. VASP, in r²SCAN+rVV10 without spin, then relaxed each glass's atoms and volume at 0 K. The melts were cooled under a load, which was chosen to bring six trial glasses near their measured densities. So fast a quench leaves more disorder than a real glass has, and the composition may really crystallise or unmix.", "cell": "Number 4 of 6. One cell's values scatter about the glass's.", "atoms_in_the_cell": {"Ge": 5, "Se": 29, "Te": 66}, "structure": {"method": "A learned potential's quench, last relaxed in r²SCAN+rVV10 by our DFT code.", "cubic_cell_side_angstrom": 15.202, "positions_angstrom": {"Ge": [[5.92, 4.33, 9.94], [0.97, 5.67, 1.27], [11.81, 3.26, 13.08], [13.58, 6.17, 14.94], [8.25, 3.93, 13.47]], "Se": [[2.85, 2.62, 7.39], [12.92, 9.99, 2.59], [13.93, 5.15, 1.89], [8.8, 3.27, 0.48], [13.87, 9.45, 10.85], [5.95, 3.12, 13.3], [8.92, 14.87, 10.33], [0.63, 5.93, 14.14], [13.12, 8.5, 14.84], [0.38, 13.11, 4.33], [5.28, 12.35, 8.5], [2.76, 2.31, 0.52], [2.9, 4.33, 1.79], [10.2, 13.13, 11.65], [9.01, 9.41, 3.42], [7.76, 5.76, 10.39], [15.15, 8.59, 5.72], [6.03, 2.22, 11.02], [1.62, 10.05, 14.65], [14.01, 12.3, 12.22], [11.72, 5.57, 13.63], [9.74, 2.98, 11.89], [9.61, 7.16, 6.13], [12.14, 1.76, 14.79], [10.94, 3.63, 3.35], [4.1, 5.76, 10.53], [1.85, 7.62, 2.33], [13.59, 2.99, 11.44], [12.66, 13.02, 0.04]], "Te": [[3.77, 11.55, 4.71], [2.91, 3.42, 4.92], [1.34, 12.1, 0.9], [2.7, 15.17, 9.49], [1.64, 13.57, 6.6], [5.1, 9.24, 3.9], [5.09, 13.44, 1.45], [7.69, 6.45, 13.0], [8.5, 3.77, 4.17], [5.71, 0.43, 14.9], [0.14, 3.93, 4.88], [8.42, 6.6, 3.72], [6.1, 12.93, 6.0], [4.94, 11.89, 13.98], [5.71, 0.66, 6.51], [12.33, 10.17, 5.03], [5.43, 14.62, 9.72], [11.08, 8.6, 1.32], [9.58, 13.93, 8.06], [13.04, 14.65, 12.62], [6.69, 9.41, 6.54], [1.63, 6.95, 4.83], [4.11, 9.45, 15.02], [2.12, 0.42, 2.1], [11.8, 11.3, 13.4], [14.59, 1.2, 4.92], [15.05, 0.85, 14.01], [8.92, 3.08, 8.48], [10.21, 9.05, 8.79], [8.08, 10.85, 9.0], [11.97, 14.19, 5.23], [1.02, 4.32, 8.15], [7.96, 12.49, 12.88], [15.03, 7.08, 10.71], [1.73, 13.17, 11.15], [13.61, 6.93, 7.83], [13.02, 12.94, 8.41], [6.88, 6.77, 0.94], [11.59, 5.75, 9.37], [10.49, 13.03, 1.39], [10.23, 12.03, 5.08], [12.0, 6.83, 5.35], [5.13, 7.65, 7.89], [11.43, 8.98, 11.34], [1.98, 4.35, 10.74], [6.42, 4.05, 1.03], [8.24, 14.97, 14.21], [11.23, 0.12, 2.72], [12.22, 3.07, 9.26], [8.11, 0.83, 3.23], [7.4, 13.3, 2.96], [7.07, 10.07, 1.94], [10.03, 1.25, 6.83], [4.49, 11.08, 11.2], [0.39, 11.72, 8.18], [9.33, 10.47, 14.8], [6.8, 9.5, 11.1], [14.59, 0.82, 2.15], [5.5, 1.57, 3.92], [12.16, 4.01, 5.54], [13.65, 0.03, 9.71], [2.06, 14.29, 13.68], [2.1, 8.83, 10.88], [0.96, 10.78, 3.44], [2.67, 8.99, 8.2], [6.4, 3.7, 7.41]]}}, "density": {"method": "The volume that VASP's r²SCAN+rVV10 gave after the learned potential's quench.", "known_error": "It was about 4% under the measured density in 32 chalcogenide glasses and films.", "g_per_cm3": 5.23}, "thermal_conductivity": {"method": "Calculated by the harmonic theory of Allen and Feldman, in r²SCAN+rVV10 without spin, by our plane-wave PAW DFT code. That relaxed the cell's atoms again at its volume, to 0.003 eV/Å, and found its force constants by perturbation theory, at 300 eV and Γ. They were interpolated to 4×4×4 wavevectors, with the long-ranged forces of the Born charges. A mode's diffusivity sums its couplings to the others by the heat flux, and we gave that sum's delta function a Gaussian's standard deviation of 0.28 meV, which is four spacings of the lower half of the modes. The modes have Bose–Einstein statistics, and the structure is frozen at every temperature. Anharmonicity, the long free paths of sound waves, any electrons' heat and a film's interfaces are left out.", "known_error": "It usually reads low, and it failed its check on changes. For about 35 chalcogenide glasses and films at room temperature, it gave a median of about 0.75 of the measured value, and 0.6 to 1.15 for eight in ten. Most bulk selenides read about 0.7, as did Ge₂Sb₂Te₅, the best-measured film, while one laboratory's films and two Te-rich glasses mostly read high. It followed the changes among bulk Ge–Ga–Se glasses, but among like tellurides it did worse than assuming none. Other temperatures are unchecked, and many such glasses soften or crystallise below 600 K.", "at_300_k_w_per_m_k": 0.14, "along_x_y_and_z_at_300_k_w_per_m_k": [0.133, 0.136, 0.151], "by_temperature_w_per_m_k": {"100 K": 0.132, "150 K": 0.137, "200 K": 0.139, "250 K": 0.14, "300 K": 0.14, "400 K": 0.141, "500 K": 0.141, "600 K": 0.141}}, "dielectric_response": {"method": "Perturbation theory in r²SCAN+rVV10 by our DFT code, on one shifted k-point, with the ions' part from the harmonic modes at Γ. One soft mode can dominate that part in a cell.", "known_error": "These weren't checked against measurements, and defect levels in a quenched cell's gap can inflate them. In 99 chalcogenide cells the electronic constant was a median 6% above that of a method in VASP, and the static one 9%. In this cell, the program warned that the k-points may be too few for this response.", "electronic_dielectric_constant": 16.8, "static_dielectric_constant": 45.6, "mean_born_charges_e": {"Ge": 2.68, "Se": -1.34, "Te": 0.39}}, "run_times": ["r²SCAN+rVV10 relaxation, perturbation theory with a field and Allen–Feldman sums in our DFT code (100 atoms): 3,700 s on 16 vCPUs (AMD EPYC)."]}